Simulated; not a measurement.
{"formula": "InTiI4", "space_group": "C2/m", "property": "magnetic ground state among collinear orders", "method": {"name": "r²SCAN+U+rVV10 (U = 1.4 eV on Ti)", "program": "dft", "known_error": "On oxides and halides with a U in our tests, it told rightly whether a magnet has a net moment or is an antiferromagnet in 158 of 184, missed measured ordered moments by 0.3 μB on average, and gave an order to 10 of 11 that really have none. Its competing phases and elements may have used any of our builds. Put on one zero, their energies agreed within 0.13 meV per atom in nine of ten, but about one magnetic run in fifty ended in another state."}, "notes": ["The moments are spins alone, and a site's is that within a sphere whose radius is about 0.4 of its atom's shortest bond.", "The values with spin–orbit coupling rest on a further run, with no atom moved and the spins started along c. All the others leave it out.", "In our tests on five chlorides and bromides, the gap in r²SCAN with a U was up to 1.5 eV too narrow.", "A U can give moments to a compound with one d electron that really has none, as it does the metal SrVO₃, and VO₂, whose ions really pair."], "caution": "Some of these results are doubtful; see the notes after them.", "values": {"magnetic_order": "antiferromagnetic", "kind_of_order_is_decided_in_this_method": true, "net_moment_μB_per_formula_unit": 0.0, "site_moments_μB": {"Ti": [1.01, -1.01]}, "with_spin_orbit": {"sizes_of_spin_moments_μB": {"Ti": 1.01}}, "without_it_on_the_same_k_points": {"sizes_of_spin_moments_μB": {"Ti": 1.01}}, "list_of_orders": [{"order": "the ground state's order (spins opposed in none of the Ti–Ti pairs at 4.20 Å, none at 7.10 Å and all at 8.30 Å)", "energy_meV_per_magnetic_atom": -1.3}, {"order": "spins opposed in none of the Ti–Ti pairs at 4.20 Å, half at 7.10 Å and all at 8.30 Å", "energy_meV_per_magnetic_atom": -1.1}, {"order": "spins opposed in none of the Ti–Ti pairs at 4.20 Å, all at 7.10 Å and all at 8.30 Å", "energy_meV_per_magnetic_atom": -1.0}, {"order": "spins opposed in none of the Ti–Ti pairs at 4.20 Å, none at 7.10 Å and half at 8.30 Å", "energy_meV_per_magnetic_atom": -0.7}, {"order": "parallel spins", "energy_meV_per_magnetic_atom": 0}, {"order": "spins opposed in all of the Ti–Ti pairs at 4.20 Å, half at 7.10 Å and none at 8.30 Å", "energy_meV_per_magnetic_atom": 10.4}]}, "structure": {"cell": {"a": 13.558, "b": 4.203, "c": 8.297, "beta": 105.49}, "sites": [["In", "2a", 0, 0, 0], ["Ti", "2d", 0, 0.5, 0.5], ["I", "4i", 0.1191, 0, 0.4074], ["I", "4i", 0.3653, 0, 0.1816]], "relaxed_in": "r²SCAN+U+rVV10 (U = 1.4 eV on Ti)", "starting_structure": "a calculated one from the Alexandria database"}, "ground_state": {"method": "r²SCAN+U+rVV10", "program": "dft", "energy_above_hull_meV_per_atom": 39}, "notes_on_the_results": {"notes": ["By their coarse meshes of k-points, the list's energies can be several meV off.", "Spins are parallel out to 7.10 Å, and opposed in all of the Ti–Ti pairs at 8.30 Å and in none at 8.41 Å. The spins form alternating (001) layers, 8.0 Å apart.", "This is the lowest state found from 14 collinear starts. The list's distances and energies, per Ti, are from rougher runs with fewer k-points, on the structure relaxed from parallel spins. With the full k-points, and relaxed only where that promised a gain, this state lies 1.2 meV per Ti below parallel spins. Relaxing this order promised next to no gain, so its structure is the one to which the parallel start relaxed. The list leaves out further states, from 0.0 up.", "The electrons with a U may settle in several states, and this is the lowest that a search found in this cell."]}}